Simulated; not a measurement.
{"formula": "RbI", "space_group": "Fm-3m", "property": "the gap and the moments in a hybrid functional", "method": {"name": "a hybrid functional, starting from the crystal as relaxed in r²SCAN+rVV10", "program": "dft", "settings": {"hybrid": "PBE0"}, "run_in": "PBE0", "as_run": ["The DFT code calculated the crystal as relaxed in r²SCAN+rVV10, with no atom moved, in PBE0, which has 25% exact exchange at every range, with the rest of exchange and correlation from PBE."], "in_general": "Bands and any moments are made self-consistent in the hybrid from the ground state's magnetic order, with atoms held and without spin–orbit coupling. The less a crystal screens, the more exact exchange it needs. In our tests against 125 nonmagnetic solids' measured gaps, HSE06 was mostly nearer where PBE0 gave under 5 eV, which averaged 0.5 too wide. PBE0 was nearer above. Beyond 6.5 eV both fell short. The DFT code gives the levels and the moments, and our own scripts find the band edges among them.", "caveats": ["Spin–orbit coupling, which is left out, may narrow this gap. In our tests on 207 iodides, pooled over methods from PBE and r²SCAN to hybrids and G₀W₀, it took 0.2 eV off the gap in the median, and up to 0.5."]}, "notes": ["The DFT code calculated the crystal as relaxed in r²SCAN+rVV10, with no atom moved, in PBE0, which has 25% exact exchange at every range, with the rest of exchange and correlation from PBE."], "structure": {"cell": {"a": 7.303}, "sites": [["Rb", "4a", 0, 0, 0], ["I", "4b", 0.5, 0.5, 0.5]], "relaxed_in": "r²SCAN+rVV10", "starting_structure": "a measured one from the Crystallography Open Database"}, "values": {"band_gap_by_PBE0_in_eV": 5.62}, "notes_on_the_results": {"notes": ["Band gap (PBE0): 5.62 eV, direct, at Γ. Spin–orbit coupling, which is left out, may narrow this gap. In our tests on 207 iodides, pooled over methods from PBE and r²SCAN to hybrids and G₀W₀, it took 0.2 eV off the gap in the median, and up to 0.5. r²SCAN+rVV10's own gap is 4.43 eV, and direct."]}, "run_times": {"this_calculation": ["PBE0 single point (2 atoms, 4×4×4 k-mesh): 3 s on 16 vCPUs (Intel Xeon)."]}}